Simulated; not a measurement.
{"formula": "Sr3Pr2UP6", "space_group": "C2/m", "property": "band gap", "method": {"name": "HSE06, without phonons or spin–orbit coupling, but for the values that name the coupling", "program": "our DFT code", "known_error": "We have no test on a narrow gap among heavy atoms with 4f electrons in the core, and in our tests on 56 compounds of Tl, Pb or Bi, HSE06 without spin–orbit coupling missed the measured gap by 0.5 eV on average, and was usually too wide."}, "notes": ["Real 4f levels can lie within the gap, and absorb light below it.", "Coordinates of k are in the reciprocal axes of the conventional cell.", "The remaining notes are on the crystal's structure and ground state.", "Pr is calculated as trivalent, with its 4f electrons held in the core, so their moment and levels are left out. Its PAW file is pslibrary's, regenerated with an added f projector that was set by agreement with VASP.", "The ground state's values with spin–orbit coupling are our DFT code's without it, plus the changes that VASP finds in r²SCAN, since our DFT code can't add it with our PAW files that hold 4f electrons in the core."], "caution": "The crystal's structure or ground state is in some doubt; see the notes after the results.", "structure": {"cell": {"a": 7.276, "b": 12.592, "c": 7.379, "beta": 109.28}, "sites": [["Sr", "2a", 0, 0, 0], ["Sr", "4g", 0, 0.3292, 0], ["Pr", "4h", 0, 0.166, 0.5], ["U", "2d", 0, 0.5, 0.5], ["P", "4i", 0.2679, 0, 0.7199], ["P", "8j", 0.2276, 0.3459, 0.7216]], "relaxed_in": "r²SCAN+rVV10", "starting_structure": "a calculated one from the Alexandria database"}, "values": {"band_gap_eV": 1.19, "gap_type": "indirect", "valence_top_at": "zone-boundary point k = (0, 1, 0.5)", "conduction_bottom_at": "zone-boundary point k = (0, 1, 0)", "least_direct_gap_eV": 1.24, "least_direct_gap_at": "zone-boundary point k = (0.5, 0.5, −0.5)", "band_gap_with_spin_orbit_eV": 1.08, "least_direct_gap_with_spin_orbit_eV": 1.13}, "ground_state": {"method": "r²SCAN+rVV10", "program": "our DFT code", "energy_above_hull_meV_per_atom": 32, "band_gap_eV": 0.72, "band_gap_with_spin_orbit_eV": 0.61, "magnetic_order_without_4f_moments": "none"}, "notes_on_the_results": {"notes": ["The gap with spin–orbit coupling is HSE06's, less the 0.11 eV that the coupling takes from the gap in VASP's r²SCAN on this structure. That is only an estimate, and may be too wide, since VASP's band edges weren't searched for. The least direct gap with it is estimated in the same way. The coupling can't be added in our DFT code, since our PAW files with 4f electrons in the core are only scalar-relativistic.", "The coupling changes the ground state's gap by at most a third, and on average narrows its direct gaps by under a third of the least one, so the bands are taken not to be inverted by it.", "The remaining notes are on the crystal's structure and ground state.", "The ground state's band edges weren't searched for again with spin–orbit coupling, so its gap with that may be too wide."]}, "run_times": {"this_property": ["Our DFT code, HSE06 single point with band energies (12 atoms, 60 k-points, bands at 6 k-points): 4.0 min on 16 vCPUs (Intel Xeon)."]}}